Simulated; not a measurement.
{"formula": "C14H18BrNO3", "space_group": "P-1", "property": "refractive index and optical absorption", "method": {"name": "r²SCAN+rVV10 by independent particles, moved to HSE06's gap, without excitons, local fields, phonons or spin–orbit coupling", "program": "dft", "known_error": "In our tests on three crystals of molecules or rare-gas atoms the refractive index was 6 to 9% too high, partly because their relaxed cells are denser than the measured ones."}, "notes": ["Local fields, which are strong in a molecule or a molecular ion, would lower the index most along its bonds, and can halve the birefringence, though they hardly changed a carbonate's.", "The onsets rest on HSE06's gap, which is too narrow in such crystals, and leave out excitons, which lower a real edge and so take back much of that error, or reverse it. In our two tests, that gap lay 0.3 and 0.4 eV above the measured edge of absorption.", "Coordinates of k are in the reciprocal axes of the conventional cell.", "The remaining notes are on the crystal's structure and ground state.", "In a crystal of molecules, the gap in r²SCAN+rVV10 was typically 35 to 45% narrower than by G₀W₀ in our tests."], "caution": "Some of these results are doubtful; see the notes after them.", "structure": {"cell": {"a": 6.687, "b": 9.94, "c": 11.245, "alpha": 87.18, "beta": 79.14, "gamma": 72.99}, "sites": [["C", "2i", 0.0275, 0.3801, 0.3891], ["C", "2i", 0.0462, 0.2664, 0.301], ["C", "2i", 0.0783, 0.3079, 0.8538], ["C", "2i", 0.0695, 0.7572, 0.88], ["C", "2i", 0.125, 0.7326, 0.0974], ["C", "2i", 0.2085, 0.8587, 0.3116], ["C", "2i", 0.2182, 0.6857, 0.9653], ["C", "2i", 0.2405, 0.9064, 0.4185], ["C", "2i", 0.3118, 0.7195, 0.2723], ["C", "2i", 0.3717, 0.8162, 0.4881], ["C", "2i", 0.4289, 0.7222, 0.9276], ["C", "2i", 0.427, 0.8694, 0.9503], ["C", "2i", 0.4466, 0.6306, 0.3441], ["C", "2i", 0.4759, 0.6782, 0.4514], ["H", "2i", -0.0163, 0.1827, 0.3442], ["H", "2i", 0.0477, 0.422, 0.8567], ["H", "2i", 0.0984, 0.4602, 0.3457], ["H", "2i", 0.0906, 0.8468, 0.1005], ["H", "2i", 0.1103, 0.3332, 0.4627], ["H", "2i", 0.1382, 0.2733, 0.7597], ["H", "2i", 0.1054, 0.9317, 0.2588], ["H", "2i", 0.1385, 0.5701, 0.5713], ["H", "2i", 0.2028, 0.2588, 0.906], ["H", "2i", 0.1636, 1.0143, 0.4474], ["H", "2i", 0.2095, 0.2212, 0.2555], ["H", "2i", 0.2541, 0.5717, 0.9565], ["H", "2i", 0.2843, 0.9464, 0.9294], ["H", "2i", 0.3514, 0.562, 0.1543], ["H", "2i", 0.4218, 0.8812, 0.0472], ["H", "2i", 0.4215, 0.3919, 0.4938], ["H", "2i", 0.4283, 0.1106, 0.0991], ["H", "2i", 0.4692, 0.4766, 0.6864], ["O", "2i", 0.0415, 0.1218, 0.109], ["O", "2i", 0.0809, 0.6714, 0.7902], ["O", "2i", 0.4097, 0.3666, 0.1176], ["N", "2i", 0.2953, 0.6684, 0.1642], ["Br", "2i", 0.4079, 0.8844, 0.6357]], "relaxed_in": "r²SCAN+rVV10", "starting_structure": "a measured one from the Crystallography Open Database"}, "values": {"refractive_index_at_long_wavelengths": 1.69, "electronic_permittivity": 2.85, "refractive_index_at_589_nm": 1.73, "refractive_index_at_589_nm_by_polarisation": {"at 39° from a": 1.55, "at 49° from b": 1.74, "at 25° from c": 1.87}, "birefringence_at_long_wavelengths": 0.279, "birefringence_at_589_nm": 0.32, "abbe_number": 24, "onset_of_direct_absorption_at_1_per_μm_eV": 3.56, "onset_above_band_gap_eV": 0.04, "onset_of_direct_absorption_at_10_per_μm_eV": 4.4, "direct_absorption_at_589_nm_per_μm": 0, "efficiency_of_an_ideal_solar_cell_0.5_μm_thick_by_direct_absorption_percent": 1.0}, "ground_state": {"method": "r²SCAN+rVV10", "program": "dft", "energy_above_hull_meV_per_atom": 197, "magnetic_order": "none"}, "notes_on_the_results": {"notes": ["Every transition is moved up by 0.91 eV, which makes the least direct gap 3.56 eV, as in HSE06. The band gap in HSE06 is 3.52 eV, and without phonons nothing is absorbed between the two.", "The transition across r²SCAN+rVV10's least direct gap, at the zone-boundary point k = (0.5, 0.5, 0.5), is forbidden or nearly so: its Kane energy 2|p|²/m is under 0.01 eV. The first transition at that point whose mean Kane energy is 1 eV or more lies 1.45 eV higher.", "Some polarisation reaches 1 per μm at 3.56 eV, but from 3.93 to 4.32 eV none does, and only at 5.13 eV do they all. The first polarisation lies at 4° from c and the last at 38° from b, 66° apart. In between, the strongest absorption falls back to 0.00 per μm, at 4.05 eV.", "Up to 11 eV, the mean ε₂, smoothed by 0.1 eV, has 7 peaks, of which the lowest in energy and the most prominent are 0.52 at 3.7 eV, 2.5 at 5.1 eV, 1.6 at 6.7 eV and 2.4 at 9.3 eV.", "A weaker band lies below the main absorption, and the onset at 1 per μm may be either's.", "The remaining notes are on the crystal's structure and ground state.", "Its volume ends 9% smaller than in the measured structure from which it began. The calculation leaves out thermal and zero-point expansion."]}, "run_times": {"this_property": ["HSE06 single point with band energies (74 atoms, 16 k-points, bands at 4 k-points): 70 s on 32 vCPUs (Intel Xeon).", "r²SCAN+rVV10 single point with independent-particle optics (74 atoms, 30 k-points, 278 bands, k·p interpolation between the k-points): 1.7 min on 16 vCPUs (Intel Xeon).", "r²SCAN+rVV10 single point with independent-particle optics (74 atoms, 30 k-points, 1 k-point for the optics, 102 empty bands): 49 s on 16 vCPUs (AMD EPYC).", "Together these used 78 vCPU-minutes."]}}